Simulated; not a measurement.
{"formula": "TbMgSn", "space_group": "I4/mmm", "property": "Bader charges", "method": {"name": "r²SCAN, with Bader's analysis of the density", "program": "our DFT code", "known_error": "In our tests on ten compounds of lanthanides with 4f in the core, our DFT code's charge on the lanthanide was 0.03 to 0.08 e higher than VASP's, and no other element's differed by more."}, "notes": ["A Bader charge is not an oxidation state: in a salt it's usually smaller, and in an alloy it also counts how the atoms share the space.", "Our own script averages the atoms' charges, and gives any maximum of the density on a bond between two like atoms of a non-metal or metalloid to those atoms.", "Electrons between the atoms, as in an electride, count as an atom's unless the density has a maximum there.", "The values leave out spin–orbit coupling.", "The remaining notes are on the crystal's structure and ground state.", "Tb is calculated as trivalent, with its 4f electrons held in the core, so their moment and levels are left out. Its PAW file is pslibrary's, regenerated with an added f projector that was set by agreement with VASP.", "The ground state's values with spin–orbit coupling are our DFT code's without it, plus the changes that VASP finds in r²SCAN, since our DFT code can't add it with our PAW files that hold 4f electrons in the core."], "caution": "The crystal's structure or ground state is in some doubt; see the notes after the results.", "values": {"mean_charges_e": {"Tb": 1.39, "Mg": 1.11, "Sn": -2.5}, "mean_basin_volumes_Å3": {"Tb": 20.6, "Mg": 11.0, "Sn": 45.3}}, "structure": {"cell": {"a": 4.398, "c": 15.897}, "sites": [["Tb", "4e", 0, 0, 0.166], ["Mg", "4c", 0, 0.5, 0], ["Sn", "4e", 0, 0, 0.3641]], "relaxed_in": "r²SCAN", "starting_structure": "a calculated one from the Materials Project"}, "ground_state": {"method": "r²SCAN", "program": "our DFT code", "energy_above_hull_meV_per_atom": 0, "magnetic_order_without_4f_moments": "none"}, "notes_on_the_results": {"notes": ["The remaining notes are on the crystal's structure and ground state.", "Learned potentials relaxed some other structures of this formula and put them higher, and DFT didn't calculate them, so one may still be lower."]}, "run_times": {"this_property": ["Our DFT code, r²SCAN single point with Bader charges (6 atoms, 576 k-points): 17 s on 4 vCPUs (AMD EPYC)."]}}